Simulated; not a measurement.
{"formula": "ZnTa2O6", "space_group": "P4_2/mnm", "property": "relaxed structure and ground state", "method": {"name": "revPBE+D3", "program": "dft", "in_general": "The crystal is relaxed with density functional theory in a plane-wave PAW code, using revPBE+D3, with spin. That is revPBE, a GGA functional, with the D3(BJ) correction for dispersion forces. DFT starts from a learned potential's guess (PET-MAD or PET-OMat) where that lies near the starting structure, and from the starting structure too where the guess goes far. A few collinear magnetic orders are tried wherever a moment survives, and the relaxation keeps the starting symmetry unless such an order lowers it. All this is at 0 K, for perfectly ordered crystals, without zero-point energy, spin–orbit coupling or a Hubbard U.", "caveats": ["This is the trirutile form. The usual form is orthorhombic, so a measurement may be of that."]}, "values": {"volume_Å3_per_atom": 11.64, "density_g_per_cm3": 8.3, "formation_energy_eV_per_atom": -2.421, "band_gap_eV": 2.96, "least_direct_gap_eV": 2.96, "magnetic_order": "none"}, "structure": {"cell": {"a": 4.766, "c": 9.222}, "sites": [["Zn", "2a", 0, 0, 0], ["Ta", "4e", 0, 0, 0.332], ["O", "4f", 0.3108, 0.3108, 0], ["O", "8j", 0.2951, 0.2951, 0.3227]], "relaxed_in": "revPBE+D3", "starting_structure": "a calculated one from the Materials Cloud three-dimensional crystals database, as copied in the data set Massive Atomic Diversity", "before_relaxation": {"space_group": "P4_2/mnm", "cell": {"a": 4.741, "c": 9.156}, "sites": [["Zn", "2a", 0, 0, 0], ["Ta", "4e", 0, 0, 0.332], ["O", "4f", 0.3104, 0.3104, 0], ["O", "8j", 0.2954, 0.2954, 0.3232]]}}, "notes_on_the_results": {"notes": ["Relaxed ZnTa₂O₆: space group P4_2/mnm, 18 atoms in the primitive cell, 11.64 Å³ per atom, 8.30 g/cm³", "Neighbours: Zn has 6 O (2 at 2.09 and 4 at 2.14 Å) [ZnO₆ octahedron, angles 80 to 100°]. Ta has 6 O (4 at 1.99 and 2 at 2.01 Å) [TaO₆ octahedron, angles 79 to 96°]. O1 has 2 Ta at 2.01 Å and 1 Zn at 2.09 Å. O2 has 2 Ta at 1.99 Å and 1 Zn at 2.14 Å. The shortest Zn–Ta distance is 3.06 Å and Ta–Ta 3.10 Å.", "Formation energy: −2.421 eV per atom, from hcp Zn (space group P6_3/mmc), bcc Ta (space group Im-3m) and O₂ molecules.", "Magnetism: no moments survive from a start with parallel spins.", "Band gap (revPBE+D3): 2.96 eV, direct, at Γ."]}, "run_times": {"this_calculation": ["revPBE+D3 single point, 2 runs (18 atoms): 10 s (75 k-points, spin-polarised) and 15 s (192 k-points) on 4 vCPUs (Intel Xeon).", "revPBE+D3 relaxation (18 atoms, 75 k-points, 6 steps): 12 s on 4 vCPUs (Intel Xeon).", "revPBE+D3 single point with band energies, 2 runs (18 atoms, 75 k-points): 8 s (bands at 3 k-points) and 17 s (bands at 58 k-points) on 4 vCPUs (Intel Xeon).", "s-dftd3, D3 dispersion energies at several volumes (18 atoms): 1 s on 4 vCPUs (AMD EPYC).", "Together these used 4.2 vCPU-minutes."]}}